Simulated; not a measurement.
{"property": "hyperfine couplings of a paramagnetic defect, as ESR and ENDOR would see them", "host": "cubic BN", "formula": "BN", "defect": "Co on a site of B", "symbol": "Co_B", "charge": -1, "spin_S": "3/2", "method": "Every coupling is calculated by DFT, and not measured, in the plane-wave PAW program VASP 6.6.1 (a patched build), with the tensors as in Szász, Hornos, Marsman and Gali (Phys. Rev. B 88, 075202). Each is under its method's name: the screened hybrid HSE06; DD-PBE0, an unscreened hybrid with a share of 1/ε∞ = 0.224 of exact exchange (with ε∞ from r²SCAN in our DFT code); the meta-GGA r²SCAN; or the GGA PBEsol. With less exact exchange a trapped carrier tends to spread further. The cell has 216 sites, on r²SCAN's lattice from our DFT code, with the Γ point alone, a cutoff of 400 eV and the PAW files B, Co_pv and N. The starting structure and the spin came from an earlier search over sites, shapes and spins, in r²SCAN and HSE06 in our DFT code. HSE06 relaxed it at that spin, aiming at forces under 0.05 eV/Å. Each method was then made self-consistent at that one structure and spin, from HSE06's orbitals. The contact term includes VASP's perturbative term for the core's polarisation at B, Co and N, which VASP finds with a GGA's potential in every method. No zero-field splitting is given, since this method can't give one for spins on heavier atoms or on separate anions. The calculation is scalar-relativistic, with no spin–orbit coupling, and so has no g shift and no orbital term. It has no vibrations either. Nuclear spins, moments and abundances are from EasySpin's table, after Stone (IAEA INDC(NDS)-0658 and 0650).", "lab_check": "For transition-metal guests' own nuclei, the method missed its check against 28 measured couplings: HSE06's median error in a coupling's size was 39%, with 8 within 30%. DD-PBE0's was 39%, r²SCAN's 51% and PBEsol's 48%. Even the 16 d³ and d⁵ ions of V to Fe, which have little orbital moment, were all too small in size in HSE06, by 30 to 57%. The 5 d⁷ and d⁸ ions of Co, Ni and Cu, whose orbital term is left out, were all too large, by 15 to 216%. For nuclei other than transition-metal guests' own, the method passed its check against 73 measured couplings of 45 centres: HSE06's median error in a coupling's size was 7%, with 65 within 30%. DD-PBE0's was 7%, r²SCAN's 10% and PBEsol's 19%. HSE06's median error in 16 measured quadrupole couplings' sizes was 8%, and 58 of 71 centres had the point group of their source's model. Signs weren't checked, and many of the measured values were read from abstracts or from others' tables. Another 8 measured centres have no finished calculation.", "known_error": "In tests in HSE06 on a few centres, the largest coupling of the atom with the most spin changed by up to 7% in a cell twice as large (5 centres, in SiC, AlN, Si₃N₄ and HfO₂), by up to 3% with a higher cutoff and finer grids (9 centres), and by under 1% when relaxed further (10). In the first two of those tests, weaker couplings changed by up to 11% and 6%. All of those were at the Γ point. For five more centres in smaller cells of InGaZnO₄, In₂O₃ and ZnO, three of them at a mean-value point, the higher cutoff and finer grids changed none by over 4%. In narrower gaps the spin reaches further, and the errors are larger: for Se⁺ in Si, in PBEsol, 512 sites on a mesh changed the nearest Si's coupling by about 20%, and a weaker one by over a factor of two. Each PAW file was tested on a few small radicals or free ions, against all-electron X2C in PySCF in the same functional, with the coupling's operator by our own code. Each isotope below has VASP's error in a for the worst test with s-like spin, and for the worst with pure p or d spin, whose a comes from polarisation alone, where there was such a test. Those errors are percentages of the all-electron HSE06 value, and a positive one lies on the side away from zero. With p or d spin, much of r²SCAN's and PBEsol's difference from HSE06 in a is this error in the core's treatment, so b and the atoms' spins compare the functionals more fairly. The field gradients weren't tested in that way. Quadrupole couplings of B, Zn, Ga, Ge and In may be somewhat off. Searching 47 defects again, with three times the random moves, found a state that was over 0.1 eV lower at 5 of their 154 stable charges (3%), all in oxides.", "definitions": "Couplings are for H = S·A·I, with the state's whole spin S, and include the sign of the isotope's magnetic moment. The isotropic part a is the contact term. The axial part b is half of the dipolar principal value of largest size, so an axial tensor has a + 2b along its axis and a − b across it. At g = 2, 28.0 MHz splits a line by 1 mT. Vzz is the electric field gradient's principal value of largest size, and η is |Vxx − Vyy|/|Vzz|. In the methods other than HSE06, b and Vzz are from the principal values whose axes lie nearest to HSE06's. An atom's spin is the net spin, in electrons, of all the space that is nearer to it than to any other atom, so a vacancy's is shared among its neighbours. The parts by angular momentum are those within its PAW sphere, which misses much of a diffuse orbital and can take in some of a neighbour's. Places are in Å from the defect's middle. They and the axes are in the Cartesian frame of the primitive cell below. A small v is a vacancy.", "notes": ["Spin lies in the d shell of Co. Except in high-spin d⁵ and octahedral d³, the missing orbital term can change its couplings by up to a factor of three, or even their sign."], "structure_in_HSE06": {"in_words": "One Co lies on a 4-fold site of B, with 4 N at 1.82 Å.", "atoms_as_element_x_y_z_spin": ["Co 0.00 0.00 0.00 2.42", "N -1.05 -1.05 1.05 0.08", "N 1.05 1.05 1.05 0.08", "N -1.05 1.05 -1.05 0.08", "N 1.05 -1.05 -1.05 0.08"]}, "spin_on_all_atoms_by_element": {"HSE06": {"B": 0.1, "Co": 2.42, "N": 0.48}, "DD-PBE0": {"B": 0.11, "Co": 2.39, "N": 0.5}, "r²SCAN": {"B": 0.12, "Co": 2.27, "N": 0.61}, "PBEsol": {"B": 0.18, "Co": 2.08, "N": 0.73}}, "isotopes": {"⁵⁹Co": {"I": "7/2", "γ/2π_MHz/T": 10.077, "Q_barn": 0.42, "natural_abundance_percent": 100.0, "tests_on_radicals": {"with pure d spin": {"all_electron_a_in_HSE06_MHz": -307, "VASP's_error_percent": {"HSE06": 6, "r²SCAN": 34, "PBEsol": 7}}}}, "¹⁴N": {"I": "1", "γ/2π_MHz/T": 3.078, "Q_barn": 0.02044, "natural_abundance_percent": 99.632, "tests_on_radicals": {"with s-like spin": {"all_electron_a_in_HSE06_MHz": 127, "VASP's_error_percent": {"HSE06": 2, "r²SCAN": 13, "PBEsol": 5}}, "with pure p spin": {"all_electron_a_in_HSE06_MHz": 26.2, "VASP's_error_percent": {"HSE06": 6, "r²SCAN": 67, "PBEsol": 22}}, "VASP's_error_in_b_in_HSE06_percent": 3}}, "¹¹B": {"I": "3/2", "γ/2π_MHz/T": 13.663, "Q_barn": 0.04059, "natural_abundance_percent": 80.1, "tests_on_radicals": {"with s-like spin": {"all_electron_a_in_HSE06_MHz": 375, "VASP's_error_percent": {"HSE06": 1, "r²SCAN": 2, "PBEsol": 4}}, "with pure p spin": {"all_electron_a_in_HSE06_MHz": -22.0, "VASP's_error_percent": {"HSE06": 99, "r²SCAN": -81, "PBEsol": 5}}, "VASP's_error_in_b_in_HSE06_percent": 2}}}, "about_the_shells": "No symmetry was imposed on the runs. The approximate point group has those of the crystal's operations that keep the nearby atoms within 0.07 Å (0.2 Å in a flexible network, if its bonds match), and the main spins and their couplings within 15%, in HSE06 or on a mesh if one was run. Spins and tensors are averaged over it, since the supercell and its k-point often have less symmetry than the defect. Where they split like nuclei by more than that, the group found is too low. A shell is the nuclei of one element that lie about as far from the defect's middle and whose principal values match within about 5% of the largest, by symmetry or by chance. Its values are their mean, and its place, neighbours and axis are those of one of them. Only the defect's own atoms, those with the most spin and the most strongly coupled are given, and none that lies nearly as close to the defect's image in the next cell. The values are for one frozen structure, whose spin can be gathered on fewer atoms than ESR finds. A real centre that hops or tunnels between like distortions shows their average, and one on another of the host's sites may differ.", "approximate_point_group": "Td", "shells": [{"nucleus": "⁵⁹Co", "count": 1, "role": "the defect's own and the one with the most spin in HSE06", "place_Å": "0.00 0.00 0.00", "neighbours": "4 N at 1.82 Å", "spin_on_each_atom": {"HSE06": 2.416, "DD-PBE0": 2.392, "r²SCAN": 2.273, "PBEsol": 2.081}, "spin_in_its_sphere_in_HSE06": {"s": 0.009, "p": 0.165, "d": 2.21}, "isotropic_a_MHz": {"HSE06": -94.6, "DD-PBE0": -94.3, "r²SCAN": -75.6, "PBEsol": -67.8}, "core's_part_of_a_in_HSE06_MHz": -186, "axial_b_MHz": {"HSE06": 0.0, "DD-PBE0": 0.0, "r²SCAN": 0.0, "PBEsol": 0.0}, "principal_values_in_HSE06_MHz": [-94.6, -94.6, -94.6], "quadrupole_coupling_eQVzz/h_MHz": {"HSE06": 0.0, "DD-PBE0": 0.0, "r²SCAN": 0.0, "PBEsol": 0.0}}, {"nucleus": "¹⁴N", "count": 4, "place_Å": "1.05 -1.05 -1.05", "from_the_nearest_atom_with_the_most_spin_Å": 1.82, "neighbours": "3 B at 1.50 Å and 1 Co at 1.82 Å", "spin_on_each_atom": {"HSE06": 0.084, "DD-PBE0": 0.087, "r²SCAN": 0.107, "PBEsol": 0.127}, "spin_in_its_sphere_in_HSE06": {"s": 0.002, "p": 0.051}, "isotropic_a_MHz": {"HSE06": 1.74, "DD-PBE0": 1.7, "r²SCAN": 2.58, "PBEsol": 1.05}, "core's_part_of_a_in_HSE06_MHz": -1.5, "axial_b_MHz": {"HSE06": 1.59, "DD-PBE0": 1.64, "r²SCAN": 1.95, "PBEsol": 2.13}, "principal_values_in_HSE06_MHz": [4.92, 0.14, 0.14], "axis_of_b_in_HSE06": "0.58 -0.58 -0.58", "quadrupole_coupling_eQVzz/h_MHz": {"HSE06": -2.18, "DD-PBE0": -2.15, "r²SCAN": -2.02, "PBEsol": -1.59}, "η_in_HSE06": 0.0}, {"nucleus": "¹¹B", "count": 12, "place_Å": "1.83 -1.83 -0.03", "from_the_nearest_atom_with_the_most_spin_Å": 2.59, "neighbours": "4 N at 1.50 to 1.58 Å", "spin_on_each_atom": {"HSE06": 0.008, "DD-PBE0": 0.008, "r²SCAN": 0.008, "PBEsol": 0.012}, "spin_in_its_sphere_in_HSE06": {"p": -0.001}, "isotropic_a_MHz": {"HSE06": 0.33, "DD-PBE0": 0.34, "r²SCAN": 0.0, "PBEsol": 0.42}, "core's_part_of_a_in_HSE06_MHz": 0.09, "axial_b_MHz": {"HSE06": 1.23, "DD-PBE0": 1.22, "r²SCAN": 1.17, "PBEsol": 1.12}, "principal_values_in_HSE06_MHz": [2.79, -1.06, -0.74], "axis_of_b_in_HSE06": "-0.71 0.71 -0.04", "quadrupole_coupling_eQVzz/h_MHz": {"HSE06": -0.62, "DD-PBE0": -0.62, "r²SCAN": -0.62, "PBEsol": -0.56}, "η_in_HSE06": 0.45}, {"nucleus": "¹⁴N", "count": 12, "place_Å": "2.74 -2.74 -0.91", "from_the_nearest_atom_with_the_most_spin_Å": 3.98, "neighbours": "4 B at 1.54 to 1.57 Å", "spin_on_each_atom": {"HSE06": 0.006, "DD-PBE0": 0.007, "r²SCAN": 0.008, "PBEsol": 0.01}, "spin_in_its_sphere_in_HSE06": {"s": 0.001, "p": 0.004}, "isotropic_a_MHz": {"HSE06": 1.06, "DD-PBE0": 1.09, "r²SCAN": 1.35, "PBEsol": 1.59}, "core's_part_of_a_in_HSE06_MHz": -0.1, "axial_b_MHz": {"HSE06": 0.19, "DD-PBE0": 0.2, "r²SCAN": 0.23, "PBEsol": 0.26}, "principal_values_in_HSE06_MHz": [1.44, 0.87, 0.85], "axis_of_b_in_HSE06": "0.68 -0.68 -0.29", "quadrupole_coupling_eQVzz/h_MHz": {"HSE06": -0.48, "DD-PBE0": -0.48, "r²SCAN": -0.47, "PBEsol": -0.43}, "η_in_HSE06": 0.03}, {"nucleus": "¹¹B", "count": 6, "place_Å": "0.00 -3.61 0.00", "from_the_nearest_atom_with_the_most_spin_Å": 3.61, "neighbours": "4 N at 1.56 to 1.57 Å", "spin_on_each_atom": {"HSE06": 0.0, "DD-PBE0": 0.0, "r²SCAN": 0.0, "PBEsol": 0.001}, "isotropic_a_MHz": {"HSE06": -0.09, "DD-PBE0": -0.09, "r²SCAN": -0.14, "PBEsol": -0.11}, "core's_part_of_a_in_HSE06_MHz": 0.0, "axial_b_MHz": {"HSE06": 0.52, "DD-PBE0": 0.52, "r²SCAN": 0.51, "PBEsol": 0.49}, "principal_values_in_HSE06_MHz": [0.95, -0.62, -0.62], "axis_of_b_in_HSE06": "0.00 1.00 0.00", "quadrupole_coupling_eQVzz/h_MHz": {"HSE06": -0.17, "DD-PBE0": -0.17, "r²SCAN": -0.18, "PBEsol": -0.17}}, {"nucleus": "¹⁴N", "count": 12, "place_Å": "2.71 0.90 -0.90", "from_the_nearest_atom_with_the_most_spin_Å": 3.0, "neighbours": "4 B at 1.56 to 1.58 Å", "spin_on_each_atom": {"HSE06": 0.005, "DD-PBE0": 0.005, "r²SCAN": 0.005, "PBEsol": 0.007}, "spin_in_its_sphere_in_HSE06": {"p": 0.003}, "isotropic_a_MHz": {"HSE06": 0.33, "DD-PBE0": 0.34, "r²SCAN": 0.48, "PBEsol": 0.56}, "core's_part_of_a_in_HSE06_MHz": -0.07, "axial_b_MHz": {"HSE06": 0.2, "DD-PBE0": 0.2, "r²SCAN": 0.2, "PBEsol": 0.18}, "principal_values_in_HSE06_MHz": [0.73, 0.17, 0.09], "axis_of_b_in_HSE06": "0.95 0.22 -0.22", "quadrupole_coupling_eQVzz/h_MHz": {"HSE06": -0.18, "DD-PBE0": -0.18, "r²SCAN": -0.19, "PBEsol": -0.2}, "η_in_HSE06": 0.73}], "agreement_between_methods": {"about": "Each is against HSE06. The overlap is 1 − Σ|s − s′|/Σ(|s| + |s′|) over all atoms, and is 1 where their spins are the same. The counts and the mean are over the shells above that have a principal value of 5 MHz or more in HSE06, and the mean is of the changes' sizes, in the principal value whose axis lies nearest to that of HSE06's largest. DD-PBE0 has nearly HSE06's share of exact exchange in this host, so their agreement is little test.", "DD-PBE0": {"overlap_of_the_atoms'_spins": 0.99, "shells_with_the_same_sign_of_a": "1 of 1", "mean_change_in_the_largest_principal_value_percent": 0}, "r²SCAN": {"overlap_of_the_atoms'_spins": 0.95, "shells_with_the_same_sign_of_a": "1 of 1", "mean_change_in_the_largest_principal_value_percent": 20}, "PBEsol": {"overlap_of_the_atoms'_spins": 0.89, "shells_with_the_same_sign_of_a": "1 of 1", "mean_change_in_the_largest_principal_value_percent": 28}}, "host_crystal": {"space_group": "F-43m", "primitive_cell_Å": ["1.8049 -1.8049 0.0000", "-1.8049 0.0000 -1.8049", "1.8049 1.8049 0.0000"], "supercell_matrix": [[-3, 0, 3], [-3, 0, -3], [-3, -6, -3]], "nearest_image_Å": 10.8}, "run_times": ["a rough start in PBEsol or PBEsol+U, an HSE06 relaxation, and the couplings in HSE06 and then in the three other methods, in VASP (216 atoms): 2,385 s on 16 vCPUs (AMD EPYC)."]}